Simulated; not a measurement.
{"material": "amorphous Ge₃₀Te₄₀Se₃₀", "family": "infrared chalcogenide glasses", "design": {"base": "Se", "second": "Te", "second_percent": 40, "third": "Ge", "third_percent": 30, "fourth": null, "fourth_percent": 0}, "nominal_atomic_percent": {"Ge": 30.0, "Se": 30.0, "Te": 40.0}, "method": "One cell of this glass, which learned potentials quenched from the melt and DFT then relaxed. One cell's values scatter about the glass's. The melts were cooled under a load, which was chosen to bring six trial glasses near their measured densities. So fast a quench leaves more disorder than a real glass has, and the composition may really crystallise or unmix. VASP then calculated the cells in r²SCAN+rVV10 at one k-point, without spin. A cell counts as relaxed if no force is over 0.15 eV/Å. A learned potential proposes how the ions follow a strain or a field, and directions in which it slides are pinned. That can leave one cell's modulus a fifth too high. The moduli are Voigt's averages, an upper bound. Neighbours are counted within 0.4 Å of the sum of their covalent radii but not across four-membered rings, and their means are over the atoms. The mean bond length averages each kind of bond's median. The formation energy is from the elements' crystals and molecules, whose runs had their own cutoff and k-meshes, with no correction. The electrons' responses are plain r²SCAN's. The spectrum is of independent electrons on a finer mesh, with the empty bands raised by HSE06's shift. Tauc's line is fitted where α is 100,000 to 400,000 per cm. The index is at 1550 nm, from that spectrum alone. The index leaves out the defects' absorption, below the Tauc gap or under 0.25 eV in r²SCAN. A nearly gapless cell's index can be a fifth from the others'.", "check_against_measurements": {"summary": "Against measurements on chalcogenide films and glasses, this method's mean error, and its root-mean-square error in a change, were: density 3% low and 4% (32 cases, and 1 with no value); Young's modulus 14% low and 20% (32 cases); index 7% high and 11% (18 cases); dielectric constant κ 4% high and 24% (8 cases, and 2 with no value); Tauc gap 22% low and 29% (27 cases). Over amorphous materials of all sorts, they were 1% high and 2% for 50 bond lengths, and 1% high and 13% for 53 coordination numbers. Between like materials the Tauc gap did no better than predicting no change. There were too few cases to judge dielectric constant κ. No formation energy or thermal conductivity was compared.", "properties": {"density": {"bar": "met", "least_change_taken_as_resolved": "10%"}, "Young's modulus": {"bar": "missed, with an error in a change of 20%, against a bar of 13% and 44% for predicting no change", "least_change_taken_as_resolved": "22%"}, "refractive index": {"bar": "missed, with an error in a change of 11%, against a bar of 3.5% and 22% for predicting no change", "least_change_taken_as_resolved": "13%"}, "mean bond length": {"bar": "missed, with an error in a change of 2.7% among films, against a bar of 2% and 22% for predicting no change", "least_change_taken_as_resolved": "4%"}, "mean coordination number": {"bar": "missed, with an error in a change of 13% (15% among films), against a bar of 10% and 69% for predicting no change", "least_change_taken_as_resolved": "17%"}}, "failed": {"Tauc gap, between like materials": "an error in a change of 29%, against a bar of 9% and 24% for predicting no change"}}, "atoms_in_the_cell": {"Ge": 30, "Se": 30, "Te": 40}, "density_g_per_cm3": 4.871, "youngs_modulus_gpa": 16.885, "mean_coordination": 2.6, "mean_bond_length_angstrom": 2.535, "formation_energy_ev_per_atom": -0.053, "bulk_modulus_gpa": 14.704, "shear_modulus_gpa": 6.452, "failures": [], "structure_from_the_learned_potential": {"cubic_cell_side_angstrom": 14.821, "positions_angstrom": {"Ge": [[5.94, 4.488, 2.035], [6.141, 8.793, 8.807], [5.24, 6.494, 11.572], [6.191, 13.413, 12.764], [3.575, 4.055, 4.893], [14.351, 14.735, 6.945], [1.434, 10.319, 1.157], [11.405, 7.189, 6.932], [7.883, 14.178, 4.657], [13.115, 6.775, 10.012], [0.076, 10.9, 6.936], [2.843, 3.415, 13.391], [5.016, 10.905, 0.711], [11.555, 5.645, 3.642], [2.067, 7.44, 9.879], [8.638, 7.634, 3.225], [14.701, 12.365, 14.238], [0.257, 4.041, 1.029], [9.283, 13.865, 10.919], [9.061, 8.119, 6.897], [0.529, 6.254, 12.945], [1.76, 6.878, 5.42], [9.951, 13.481, 1.885], [3.684, 8.84, 3.095], [7.85, 8.776, 12.979], [3.493, 10.178, 6.732], [8.045, 1.754, 1.925], [11.311, 13.63, 5.7], [5.212, 1.4, 4.012], [13.472, 12.701, 3.154]], "Se": [[0.272, 12.61, 11.904], [5.78, 1.03, 1.741], [9.518, 0.577, 0.504], [0.336, 6.042, 9.011], [1.125, 4.186, 11.928], [8.782, 1.518, 4.208], [2.919, 1.828, 4.273], [3.981, 8.122, 5.627], [7.947, 12.691, 2.827], [8.247, 3.979, 1.302], [12.357, 8.577, 8.677], [4.71, 11.199, 3.01], [0.797, 6.324, 0.446], [4.591, 12.991, 14.458], [1.6, 12.699, 1.041], [9.338, 5.738, 4.492], [5.628, 14.259, 5.301], [2.468, 4.845, 6.777], [4.014, 6.048, 9.571], [1.139, 9.361, 3.236], [12.05, 0.584, 7.081], [2.204, 2.724, 0.746], [8.136, 6.467, 13.512], [0.678, 1.638, 8.12], [11.604, 14.475, 3.432], [14.597, 12.869, 8.41], [14.279, 10.056, 14.66], [9.093, 13.326, 6.504], [1.898, 8.036, 12.158], [3.34, 9.305, 0.062]], "Te": [[12.809, 11.366, 11.481], [8.682, 9.969, 8.94], [11.622, 4.587, 7.318], [8.598, 2.505, 9.207], [2.138, 12.069, 5.596], [3.431, 1.17, 12.214], [5.978, 3.376, 9.671], [4.723, 5.174, 13.804], [0.214, 14.589, 4.47], [10.344, 8.355, 1.315], [11.417, 4.856, 10.035], [7.751, 5.943, 11.007], [12.829, 14.074, 14.727], [6.2, 3.696, 4.882], [12.933, 7.152, 12.557], [11.589, 13.137, 9.763], [8.614, 12.5, 13.003], [8.697, 9.669, 4.845], [13.026, 3.1, 14.492], [7.55, 10.145, 0.416], [9.954, 9.067, 11.271], [12.834, 7.592, 4.821], [5.471, 9.099, 11.929], [11.609, 5.946, 1.081], [12.284, 3.21, 3.997], [5.391, 12.465, 10.426], [6.255, 7.131, 2.39], [12.516, 11.354, 5.41], [7.231, 14.089, 9.237], [2.357, 9.91, 9.125], [11.271, 11.586, 0.88], [2.664, 0.111, 8.709], [7.157, 6.522, 7.445], [0.067, 4.184, 3.627], [5.89, 11.019, 7.144], [9.549, 1.602, 11.605], [2.81, 5.745, 3.103], [14.213, 1.135, 13.037], [4.668, 1.733, 7.825], [6.18, 1.213, 12.677]]}}, "structure_relaxed_by_dft": {"cubic_cell_side_angstrom": 14.874, "positions_angstrom": {"Ge": [[5.826, 4.434, 2.144], [6.178, 8.886, 8.828], [5.227, 6.419, 11.745], [6.385, 13.59, 12.971], [3.536, 4.113, 5.031], [14.539, 14.562, 6.91], [1.598, 10.731, 1.145], [11.415, 7.315, 6.905], [7.902, 14.26, 4.715], [13.153, 6.849, 10.029], [14.73, 10.591, 6.779], [2.856, 3.476, 13.532], [5.185, 10.968, 0.695], [11.507, 5.612, 3.605], [2.076, 7.375, 9.935], [8.653, 7.744, 3.207], [14.681, 12.487, 14.198], [0.203, 4.075, 1.041], [9.43, 13.954, 10.898], [9.05, 8.206, 6.886], [0.515, 6.323, 13.019], [1.801, 6.991, 5.515], [9.941, 13.622, 1.889], [4.04, 8.656, 2.995], [7.884, 8.798, 12.989], [3.608, 10.084, 6.63], [7.991, 1.788, 1.993], [11.371, 13.676, 5.66], [5.207, 1.456, 4.206], [13.35, 12.603, 2.962]], "Se": [[0.285, 12.459, 11.867], [5.683, 1.181, 1.884], [9.38, 0.617, 0.479], [0.314, 5.985, 9.124], [1.151, 4.239, 12.032], [8.763, 1.559, 4.269], [2.897, 1.864, 4.49], [4.172, 8.046, 5.543], [7.953, 12.813, 2.855], [8.132, 4.022, 1.372], [12.432, 8.675, 8.643], [5.016, 10.996, 3.051], [0.738, 6.388, 0.483], [4.897, 13.171, 14.771], [1.585, 13.078, 0.859], [9.303, 5.858, 4.52], [5.638, 14.286, 5.375], [2.365, 4.952, 6.865], [4.035, 5.991, 9.695], [1.11, 9.906, 3.399], [12.256, 0.42, 7.136], [2.149, 2.738, 0.8], [8.243, 6.518, 13.636], [0.763, 1.295, 8.278], [11.672, 14.547, 3.381], [0.014, 12.573, 8.205], [14.441, 10.181, 0.01], [9.166, 13.467, 6.551], [1.808, 8.145, 12.155], [3.347, 9.562, 14.86]], "Te": [[12.919, 11.206, 11.468], [8.689, 10.11, 8.893], [11.634, 4.735, 7.299], [8.642, 2.558, 9.154], [1.933, 11.637, 5.116], [3.661, 1.352, 12.264], [6.001, 3.272, 9.78], [4.544, 5.368, 14.078], [0.232, 14.455, 4.407], [10.488, 8.402, 1.395], [11.457, 4.933, 10.022], [7.709, 5.743, 11.263], [12.702, 14.126, 14.496], [6.187, 3.79, 5.037], [12.961, 7.2, 12.586], [11.693, 13.041, 9.805], [8.821, 12.619, 13.011], [8.523, 9.756, 4.833], [13.064, 3.134, 14.519], [7.661, 10.169, 0.373], [9.886, 9.076, 11.222], [12.884, 7.54, 4.749], [5.45, 9.027, 12.045], [11.435, 5.862, 1.041], [12.192, 3.15, 3.893], [5.498, 12.58, 10.724], [6.309, 7.141, 2.182], [12.391, 11.318, 5.303], [7.245, 14.212, 9.366], [2.283, 9.782, 8.932], [11.253, 11.68, 0.929], [2.86, 14.761, 8.777], [7.173, 6.592, 7.506], [14.799, 4.183, 3.647], [5.811, 11.241, 7.281], [9.885, 1.62, 11.405], [2.687, 5.73, 3.201], [14.219, 1.2, 12.984], [4.688, 1.783, 7.899], [6.366, 1.345, 12.935]]}}, "run_times": ["melt and quench on a learned NEP in LAMMPS, and an anneal on PET-MAD-S 1.6, 6 runs (100 atoms): 1,222 to 1,265 s each on 4 vCPUs (AMD EPYC).", "r²SCAN+rVV10 relaxation in VASP, 6 runs (100 atoms): 948 to 2,536 s each on 16 vCPUs (AMD EPYC, Intel Xeon).", "r²SCAN response to a field in VASP, 4 runs (100 atoms): 1,369 to 3,561 s each on 16 vCPUs (AMD EPYC, Intel Xeon).", "r²SCAN+rVV10 force constants in VASP, 4 runs (100 atoms): 706 to 1,015 s each on 16 vCPUs (AMD EPYC, Intel Xeon).", "r²SCAN+rVV10 elastic constants in VASP, 6 runs (100 atoms): 1,085 to 1,505 s each on 16 vCPUs (AMD EPYC, Intel Xeon).", "HSE06 levels in VASP, 4 runs (100 atoms): 169 to 285 s each on 16 vCPUs (AMD EPYC, Intel Xeon).", "r²SCAN optical spectrum in VASP, 4 runs (100 atoms): 532 to 1,092 s each on 16 vCPUs (AMD EPYC, Intel Xeon)."]}